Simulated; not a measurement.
{"formula": "La8FePd2", "space_group": "C2/m", "property": "orbital make-up of the electronic states", "method": {"name": "r²SCAN, with Löwdin's projections of the states", "program": "our DFT code", "known_error": "In our tests on 61 crystals, our DFT code and VASP agreed within 0.05 eV on a centre and 1 point on a share nine times in ten, but another choice of orbitals often changes a share by 10 to 60% of itself, and typically moves a centre by 0.1 eV, or by 0.3 for an early metal's d and 0.7 for a metal's p."}, "notes": ["Our DFT code projects the states on free atoms' orbitals, made orthogonal by Löwdin's method, and our own script averages over energy, so counts and shares are approximate.", "A shell's centre is the mean energy of the middle 80% of its filled states, over all its element's atoms, and its marks are the means around their 10% and 90% points. Its count includes its share of the bonds, so a formally empty shell has one too.", "Energies are from the Fermi level, and states are counted down to −12 eV, or −17 for La 5d. A shell may have gaps between its marks, so its centre is a mean and needn't be a level. Weight in a distant band can pull a mark far out, and the centre too.", "Densities of states are of both spins, and are converged to about 5%, except beside narrow peaks and in dips. Those at the Fermi level are averaged over about 0.1 eV, so beside a steep edge they take in its tail.", "The rest of the states lies in shells that aren't named, such as most elements' outer s, or in no orbital, as between the atoms. Most metals' empty p shells aren't projected on, so their neighbours' counts and shares take in part of that weight.", "The d shell of La is wide enough to take in part of the neighbours' states, so its weight in the filled states and at the Fermi level can be too high.", "The f shell of La is empty in the free atom, so its count is mixed in from other states, and its weight in the filled states and at the Fermi level depends much on the projection.", "The remaining notes are on the crystal's structure and ground state.", "r²SCAN puts the magnetic metals Cr, Fe and Co too low in energy beside many of their compounds, so one that has been made can seem unstable, most of all where that element is among its competing phases.", "r²SCAN can give a metal moments that are too large, or that the real one lacks, and can choose the wrong order."], "structure": {"cell": {"a": 13.152, "b": 7.307, "c": 7.52, "beta": 93.69}, "sites": [["La", "4i", 0.2117, 0, 0.9064], ["La", "4i", 0.3004, 0, 0.4104], ["La", "8j", 0.035, 0.252, 0.2406], ["Fe", "2a", 0, 0, 0], ["Pd", "4i", 0.1099, 0, 0.5555]], "relaxed_in": "r²SCAN", "starting_structure": "a calculated one from the Alexandria database"}, "values": {"filled_shells": {"La 5d": {"electrons_per_atom": 2.2, "centre_eV": -1.25, "lower_mark_eV": -3.1, "upper_mark_eV": -0.2}, "La 4f": {"electrons_per_atom": 0.1, "centre_eV": -1.28, "lower_mark_eV": -3.5, "upper_mark_eV": -0.2}, "Fe 3d": {"electrons_per_atom": 7.0, "centre_eV": -1.54, "lower_mark_eV": -2.0, "upper_mark_eV": -0.8}, "Pd 4d": {"electrons_per_atom": 9.2, "centre_eV": -3.52, "lower_mark_eV": -4.1, "upper_mark_eV": -2.9}}, "states_at_the_fermi_level_per_eV_per_atom": 0.9, "mean_states_per_eV_per_atom_in_ranges_from_the_fermi_level": {"−1.5 to 0 eV": 1.08, "−0.3 to 0 eV": 1.12, "0 to 0.3 eV": 0.94, "0 to 1.5 eV": 1.49}, "shares_at_the_fermi_level_percent": {"La 5d": 72, "La 4f": 7, "Fe 3d": 5, "Pd 4d": 2, "the rest": 14}, "states_at_the_fermi_level_per_eV_per_atom_of_its_element": {"La 5d": 0.89, "La 4f": 0.087, "Fe 3d": 0.53, "Pd 4d": 0.088}}, "ground_state": {"method": "r²SCAN", "program": "our DFT code", "energy_above_hull_meV_per_atom": 137, "magnetic_order": "antiferromagnetic"}, "notes_on_the_results": {"notes": ["Within 1.5 eV of the Fermi level the density of states, per eV and atom and averaged over about 0.1 eV, is highest (2.33) at the upper end of that range. Within 1.5 eV of the Fermi level it is lowest (0.90) at the Fermi level."]}, "run_times": {"this_property": ["Our DFT code, r²SCAN single point with density of states, 2 runs (22 atoms, 75 k-points, 405-point k-mesh for the density of states, spin-polarised): 13 to 30 min each on 16 vCPUs (Intel Xeon).", "Our DFT code, r²SCAN single point with density of states, 2 runs (22 atoms, 224 k-points, 405-point k-mesh for the density of states, spin-polarised): 9.6 to 9.9 min each on 32 vCPUs (AMD EPYC).", "Our DFT code, r²SCAN single point with density of states, with its SCF unconverged (22 atoms, 224 k-points, 405-point k-mesh for the density of states, spin-polarised): 12 min on 16 vCPUs (AMD EPYC).", "Together these used 25 vCPU-hours."]}}